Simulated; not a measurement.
{"formula": "SrYAlS4", "space_group": "P2_1/m", "property": "band gap under pressure", "method": {"name": "r²SCAN, from cells of slightly less and more volume with the shape and atoms relaxed, at 0 K", "program": "dft", "known_error": "In our tests of r²SCAN on nine mostly stiff crystals without moments, the gap's dE/d ln V was on average 1.0 eV from the measured one and its dE/dP 7 meV per GPa, though a soft crystal's error per GPa can be many times that."}, "notes": ["The remaining notes are on the crystal's structure and ground state.", "The gap in r²SCAN is typically 20 to 30% too narrow, by our tests."], "caution": "Some of these results are doubtful; see the notes after them.", "values": {"gap_slope_with_pressure_meV_per_GPa": -64.3, "gap_slope_with_log_volume_eV": 2.69, "least_direct_gap_slope_with_log_volume_eV": 1.11, "hydrostatic_bulk_modulus_GPa": 41.8}, "structure": {"cell": {"a": 6.511, "b": 6.645, "c": 8.015, "beta": 107.18}, "sites": [["Sr", "2e", 0.2481, 0.25, 0.4388], ["Y", "2e", 0.28, 0.25, 0.947], ["Al", "2e", 0.7407, 0.25, 0.8196], ["S", "2e", 0.9403, 0.25, 0.6399], ["S", "2e", 0.9482, 0.25, 0.0919], ["S", "4f", 0.4983, 0.0024, 0.2292]], "relaxed_in": "r²SCAN", "starting_structure": "a calculated one from the Alexandria database"}, "ground_state": {"method": "r²SCAN", "program": "dft", "energy_above_hull_meV_per_atom": 67, "band_gap_eV": 2.14, "magnetic_order": "none"}, "notes_on_the_results": {"notes": ["With 2% less and more volume (steps of 0.02 in ln V), and the shape and atoms relaxed, the pressure changes by +0.88 and −0.79 GPa, which is a bulk modulus of 41.8 GPa. Each 1% of volume changes a by 0.26%, b by 0.50% and c by 0.20%, and the angles too.", "The r²SCAN gap changes by −57 meV when squeezed and by +50 meV when stretched, so dE/d ln V is 2.69 eV and dE/dP is −64.3 meV per GPa.", "The least direct gap changes by −24 meV when squeezed and by +20 meV when stretched, so its dE/d ln V is 1.11 eV and its dE/dP is −26.6 meV per GPa.", "Its elastic constants didn't settle whether the structure is mechanically stable, and these results are for it with its symmetry kept."]}, "run_times": {"this_property": ["r²SCAN relaxation in a fixed cell, 7 runs (14 atoms, 120 k-points): from 11 s (3 steps) to 25 s (5 steps) on 16 vCPUs (AMD EPYC), summing to 1.9 min.", "r²SCAN single point with band energies, 3 runs (14 atoms, 30 k-points, bands at 50 k-points): 7 to 8 s each on 16 vCPUs, summing to 23 s.", "Together these used 37 vCPU-minutes."]}}